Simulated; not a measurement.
{"formula": "KMg2MoF8", "space_group": "C2/m", "property": "magnetic ground state among collinear orders", "method": {"name": "r²SCAN+U (U = 2.7 eV on Mo)", "program": "dft", "known_error": "On oxides and halides with a U in our tests, it told rightly whether a magnet has a net moment or is an antiferromagnet in 158 of 184, missed measured ordered moments by 0.3 μB on average, and gave an order to 10 of 11 that really have none. Its competing phases and elements may have used any of our builds. Put on one zero, their energies agreed within 0.13 meV per atom in nine of ten, but about one magnetic run in fifty ended in another state."}, "notes": ["The moments are spins alone, and a site's is that within a sphere whose radius is about 0.4 of its atom's shortest bond. That holds only a third to three quarters of a 4d or 5d ion's spin.", "A label such as F1 counts that element's sites, in the structure's order.", "The gap in r²SCAN+U may be too narrow, but a U on Mo or W can also open a gap in a crystal that is really a metal."], "caution": "Some of these results are doubtful; see the notes after them.", "structure": {"cell": {"a": 7.679, "b": 6.544, "c": 7.083, "beta": 102.08}, "sites": [["K", "2a", 0, 0, 0], ["Mg", "4i", 0.4637, 0, 0.7779], ["Mo", "2c", 0, 0, 0.5], ["F", "4i", 0.2732, 0, 0.5481], ["F", "4i", 0.338, 0, -0.0107], ["F", "8j", 0.0213, 0.2258, 0.7098]], "relaxed_in": "r²SCAN+U (U = 2.7 eV on Mo)", "starting_structure": "a calculated one from the Alexandria database"}, "values": {"magnetic_order": "ferromagnetic", "kind_of_order_is_decided_in_this_method": false, "net_moment_μB_per_formula_unit": 3.0, "magnetisation_T": 0.2, "site_moments_μB": {"Mo": 1.75, "F1": 0.03}, "list_of_orders": [{"order": "parallel spins", "energy_meV_per_magnetic_atom": 0}, {"order": "spins opposed in none of the Mo–Mo pairs at 5.04 Å and all at 7.08 Å", "energy_meV_per_magnetic_atom": 0.0}, {"order": "spins opposed in half of the Mo–Mo pairs at 5.04 Å and all at 7.08 Å", "energy_meV_per_magnetic_atom": 0.1}, {"order": "spins opposed in half of the Mo–Mo pairs at 5.04 Å and none at 7.08 Å", "energy_meV_per_magnetic_atom": 0.1}, {"order": "spins opposed in all of the Mo–Mo pairs at 5.04 Å and all at 7.08 Å", "energy_meV_per_magnetic_atom": 0.3}]}, "ground_state": {"method": "r²SCAN+U", "program": "dft", "energy_above_hull_meV_per_atom": 91}, "notes_on_the_results": {"notes": ["By their coarse meshes of k-points, the list's energies can be several meV off.", "The lowest orders that were compared lie within 1 meV per magnetic atom of each other, so in this method the crystal would order only below about 10 K, if at all, unless other pairs of spins couple more strongly.", "The magnetic order is undecided, since the lowest states are too close to rank with confidence. One of them has opposed spins and no net moment, and the values are for another.", "This is the lowest state found from seven collinear starts. The list's distances and energies, per Mo, are from rougher runs with fewer k-points, on the structure relaxed from parallel spins. With the full k-points, and relaxed only where that promised a gain, the best other state lies within 0.1 meV per Mo of it. The gap depends on the order: in r²SCAN+U and on the same k-points, another state, with opposed spins and no net moment, has a gap that is 0.07 eV wider. The list leaves out further states, from +0.3 up."]}}